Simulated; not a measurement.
{"fragment": "MoBr", "formula": "MoBr", "face": "hexagonal MoSi₂(10-11)", "about": "Part of a network of reactions for the thermal atomic layer deposition of MoSi2 on itself. The slab was cut from the crystal at rev-vdW-DF2's lattice (a = 4.612, c = 6.600 Å), and is 6.8 Å thick, with its lowest 45% of atoms held and Si outermost. In rev-vdW-DF2 it had the lowest surface energy, by only 0.7%, of 24 endings of 6 low-index faces that aren't polar, each in its smallest cell, at chemical potentials midway between those of the film's equilibria with its two neighbouring solids. In rev-vdW-DF2's tests of this slab with Cl, CO and an adatom, a finer k-mesh than the energies' moved an energy of adsorption by up to 0.02 eV (1.5%), a wider cell (where the site was the same) by 0.02 eV (1.3%), and more held layers by 0.03 eV (2.0%), where the percentages are of those energies' mean size. The solid MoSi2 of a cycle's reactions is the usual form, against which this one's static energy is +0.028 eV an atom in rev-vdW-DF2. The film is taken to be this form of the crystal, though it may grow in another, or be amorphous.", "method": "Plane-wave PAW DFT. rev-vdW-DF2 made the structures and vibrations, from starts that learned potentials proposed, and r²SCAN+rVV10, optB88-vdW and RPBE are single points on those structures. optB88-vdW is close kin to rev-vdW-DF2, so their agreement shows little, and RPBE has no dispersion, so it binds large fragments too weakly. A star marks what is adsorbed. Each fragment is alone in its cell on a clean face, where a film that grows is crowded and rough. Energies are electronic, with no zero-point energy unless they say so. The slab is Mo18Si42, with its lowest 27 atoms held, in a cell of 1.07 nm² by 22.5 Å, with a dipole correction. Its k-mesh is 2×2 shifted for structures and 3×3 for energies, which are extrapolated from a Gaussian smearing of 0.2 eV. Each energy had a search for lower electronic states. rev-vdW-DF2's also tested for a magnet, and the other methods have spin only where it found one. Free molecules and solids were relaxed in rev-vdW-DF2 too, in cells and meshes of their own, and each method has one cutoff for them and the slab. Atoms count as bonded within 1.22 times the sum of their covalent radii plus 0.1 Å, and hollows of different stacking aren't told apart. Wavenumbers are with the slab held still, so by the reduced mass the stretch of a bond to one of its atoms is too low, by up to about half where that atom is much the lighter.", "search": "The learned potential PET-MAD relaxed 40 starts, which were made by docking it at random sites. It then tried 16 changes to the lowest. Another learned potential relaxed 48 more starts. DFT relaxed 5 of the proposed structures.", "known_errors": ["Against 9 binding energies of H, O and small molecules on Ru, Rh and Ir, derived from measurements, the mean absolute error was 0.33 eV (29% of the mean size) in rev-vdW-DF2, 0.49 (43%) in r²SCAN+rVV10, 0.33 (29%) in optB88-vdW and 0.29 (25%) in RPBE. In rev-vdW-DF2, all of them were too strong. RPBE's error is mostly that of NH₃ and two alkanes, which it binds too weakly or not at all. In rev-vdW-DF2, 7 differences between them of over 0.2 eV (0.61 on average) were 25% off, and 100% had the right sign. So rev-vdW-DF2 missed our pass mark (0.2 eV and 25%, with differences under 50% off and 85% right in sign). Trends between faces are barely tested. No measured case had a halogen, a precursor or a large ligand, or was on Mo or a compound.", "In all 26 whole reactions that were checked against tabulated enthalpies (of metal halides, carbonyls and RuO₄), all four methods put the way from the gaseous precursor to the film too far uphill, by a mean 1.6 to 1.9 eV a molecule (47% to 57% of the mean size). Their spread doesn't show this error, and how it's shared among the steps is unknown.", "A random 75 early fragments were searched again, about three times as hard and from another seed. In rev-vdW-DF2 that found a state over 0.1 eV lower (3% of a mean formation energy) in 6 of them, by at most 0.8 eV. The larger ones among them had had about 50 to 65 starts on PET-MAD, where later ones have 112."], "first_starts_that_became_something_else_on_PET-MAD": {"Mo* + Br*": 1}, "formation_energy_eV": {"reaction": "Mo(solid) + HBr(g) → MoBr* + 0.5 H2(g)", "rev-vdW-DF2": -1.11, "r²SCAN+rVV10": -1.33, "optB88-vdW": -1.21, "RPBE": -0.99, "range": "0.34 eV, 29% of their mean size (0.22 eV without RPBE)", "signs": "agree"}, "in_rev-vdW-DF2": {"bonded": "Mo to 2 Mo and 3 Si", "bonds_to_the_slab_Å": {"Mo1–Si(s)": [2.32, 2.4, 2.42], "Mo1–Mo(s)": [2.66, 3.43]}, "own_bonds_Å": {"Mo1–Br2": 2.42}, "bader_charge_e": -0.1, "bader_charges_e": {"Mo1": 0.36, "Br2": -0.46}, "work_function_eV": {"clean": 5.07, "with_it": 5.21}, "d_band_centre_of_the_bonded_atoms_when_clean_eV": -0.2, "largest_move_of_a_slab_atom_Å": 0.44, "wavenumbers_cm-1": "30 38 141 171 217 317", "poses_and_their_eV_above_it_on_the_structures_mesh": [["Mo to 2 Mo and 3 Si", 0.0], ["Mo to 1 Mo and 4 Si", 0.18]], "structure_Å": "Mo1 0.00 0.00 0.81; Br2 0.69 0.35 3.10; Mo(s) -1.17 -0.91 -2.28; Mo(s) 1.71 -0.46 -1.17; Si(s) -0.18 1.35 -1.18; Si(s) -2.28 0.05 0.06; Si(s) -0.50 -2.14 0.07"}, "run_times": ["a search for a fragment's poses with the learned potential PET-MAD (62 atoms): 148 s on 16 vCPUs (Intel Xeon).", "relaxations with a learned potential, and not DFT (62 atoms): 6 s on one shared H100.", "rev-vdW-DF2 relaxation of a slab, 6 runs (60 to 62 atoms): 35 to 328 s each on 16 vCPUs (AMD EPYC, Intel Xeon).", "rev-vdW-DF2 single point on a slab, with a search for lower electronic states, 3 runs (60 to 62 atoms): 17 to 202 s each on 16 vCPUs (AMD EPYC).", "r²SCAN+rVV10 single point on a slab, with a search for lower electronic states, 2 runs (60 to 62 atoms): 61 to 107 s each on 16 vCPUs (AMD EPYC).", "optB88-vdW single point on a slab, with a search for lower electronic states, 2 runs (60 to 62 atoms): 88 to 101 s each on 16 vCPUs (Intel Xeon).", "RPBE single point on a slab, with a search for lower electronic states, 2 runs (60 to 62 atoms): 34 to 46 s each on 16 vCPUs (Intel Xeon).", "rev-vdW-DF2 force constants of an adsorbate by finite differences in the DFT code (62 atoms): 115 s on 16 vCPUs (Intel Xeon)."]}